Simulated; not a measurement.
{"step": "Ir(cod)(Cp)* → Ir(cod)* + (Cp)*", "covered_by": "(Cp)*, 3 in the cell, or 1.6 a nm²", "abbreviations": {"cod": "1,5-cyclooctadiene, C8H12", "Cp": "cyclopentadienyl, C5H5"}, "face": "Ir(211)", "about": "Part of a network of reactions for the thermal atomic layer deposition of Ir on itself. The slab was cut from the crystal at rev-vdW-DF2's lattice (a = 3.859 Å), and is 8.5 Å thick, with its lowest 50% of atoms held. It has (111) terraces three atoms wide, between (100) steps. In rev-vdW-DF2's tests of this slab with Cl, CO and an adatom, a finer k-mesh than the energies' moved an energy of adsorption by up to 0.008 eV (0.4%), a wider cell (where the site was the same) by 0.009 eV (0.5%), and more held layers by 0.02 eV (1.2%), where the percentages are of those energies' mean size.", "method": "Plane-wave PAW DFT in our DFT code. rev-vdW-DF2 made the structures and vibrations, from starts that learned potentials proposed, and r²SCAN+rVV10, optB88-vdW and RPBE are single points on those structures. optB88-vdW is close kin to rev-vdW-DF2, so their agreement shows little. RPBE has no dispersion, so it binds large fragments too weakly, to the slab and to each other. A star marks what is adsorbed. Energies are electronic, with no zero-point energy unless they say so. PET-MAD ran with D3 dispersion. The slab is Ir120, with its lowest 60 atoms held, in a cell of 1.82 nm² by 30 Å, with a dipole correction. Its k-mesh is 2×2 shifted for structures and 2×2 shifted for energies, which are extrapolated from a Gaussian smearing of 0.2 eV. Each energy had a search for lower electronic states. rev-vdW-DF2's also tested for a magnet, and the other methods have spin only where it found one. In a bond or a structure the slab's atoms are marked (s) and the layer's (l), and z is from the slab's highest atom under the layer alone. Atoms count as bonded within 1.22 times the sum of their covalent radii plus 0.1 Å, and hollows of different stacking aren't told apart. Wavenumbers are with the slab held still, so by the reduced mass the stretch of a bond to one of its atoms is too low, by up to about half where that atom is much the lighter. The layer is held still too, so the stretch of a heavy atom's bond to one of its light atoms can be several times too low. The layer's copies are spectators, and whatever the equation names is added to them. Every structure has that same count, which stay whole on the slab but are arranged anew, and its energy is taken against the layer alone, as its own search arranged it, which needn't be the lowest way. What is added can squeeze the spectators into the rest of a small cell, which can cost more than on a wide face at this coverage. Only a metal atom that is added, bare or in a complex, may bond to spectators, and not if one of its ligands is their like. Any other bond to one counts as another species, and so as another step. Whether such a layer would form, or last at a process's temperature, isn't tested here. Each reactant and product is at its lowest found, in a cell of its own with the whole layer. But Ir(cod)(Cp)* was sought by landing the free molecule, so a lower form may lie behind a barrier. A path may pass through such a form, and the values still count from the given one.", "the_layer_alone_in_rev-vdW-DF2": {"copies_by_their_bonds": {"C to 1 Ir (×5)": 3}}, "search": "The learned potential PET-MAD began 32 scans, tried tops in 128 further arrangements of the spectators, and refined the lowest. Another search began from a low pose of Ir(cod)(Cp)* that DFT had relaxed. DFT tried only the lowest few paths, and a lower one may exist. Moves between sites, of the spectators too, are taken to be faster than the step.", "known_errors": ["Against 15 barriers of small molecules on Ru, Rh, Ir and NiAl, derived from measurements (three are those of functionals that match molecular beams, one of them RPBE), the mean absolute error was 0.41 eV (46% of the mean size) in rev-vdW-DF2, 0.50 (55%) in r²SCAN+rVV10, 0.35 (39%) in optB88-vdW and 0.16 (18%) in RPBE. On average rev-vdW-DF2 put the 7 from the gas 0.56 eV (77%) too low, the 5 splittings on the surface 0.29 eV (31%) too low and the 3 recombinations 0.28 eV (22%) too high. In rev-vdW-DF2, 29 differences between them of over 0.2 eV (0.87 on average) were 58% off, and 86% had the right sign. So rev-vdW-DF2 missed our pass mark (0.2 eV and 25%, with differences under 50% off and 85% right in sign). RPBE met it. Trends between faces are barely tested. No measured case had a halogen, a precursor or a large ligand, or was on Mo or a silicide.", "In all 26 whole reactions that were checked against tabulated enthalpies (of metal halides, carbonyls and RuO₄), all four methods put the way from the gaseous precursor to the film too far uphill, by a mean 1.6 to 1.9 eV a molecule (47% to 57% of the mean size). Their spread doesn't show this error, and how it's shared among the steps is unknown.", "That check is of clean faces. Among spectators only two values were checked, water's binding among O on Ru and CO's barrier to burning among O on Rh (with 0.44 of a layer, against the measured 0.5), and the mean absolute error was 0.18 eV (20% of the mean size) in rev-vdW-DF2, 0.33 (37%) in r²SCAN+rVV10, 0.18 (21%) in optB88-vdW and 0.27 (30%) in RPBE. These are too few for a pass.", "A lower arrangement may exist. A fragment that is no step's reactant has seldom had such a start.", "Of 161 random states and tops on covered faces, a search twice as long from another seed found one lower by over 0.1 eV for 29 (18%), by 1.12 eV at most, and only a higher one for 25. It found one for 1 of the 2 that had none.", "In 14 random cases with no spin in the narrower cells, VASP's r²SCAN+rVV10 gave the saddles' heights over their two ends within 0.008 eV of this program's on average (1.0% of their mean size), and 0.04 eV at worst."], "outcome": "The top is a saddle that was converged on DFT's forces, with a negative curvature along its mode. DFT relaxations from its two sides gave the structures before and after it. Those could stop at 0.05 eV/Å, so either may be a shelf and no true minimum. It's the highest point of a path of several stages, not all of which DFT followed. The saddle's mode hardly changes the reacting Ir–C distance, so it's mainly another motion, such as a turn, a slide or an approach to the slab.", "top_above_the_reactants_eV": {"clean": {"rev-vdW-DF2": 0.13, "r²SCAN+rVV10": 0.16, "optB88-vdW": 0.12, "RPBE": -0.13}}, "top_above_the_free_molecule_eV": {"clean": {"rev-vdW-DF2": -4.11, "r²SCAN+rVV10": -4.78, "optB88-vdW": -3.93, "RPBE": -0.99}}, "rates": {"about": "By transition-state theory, at kT/h over the highest in free energy of the top and the two sides, with no tunnelling, diffusion or count of equivalent paths. Where two fragments meet, a constant is per site, and is to be multiplied by both coverages. The adsorbate's atoms vibrate harmonically on a rigid slab, with imaginary modes and those under 50 cm⁻¹ raised to that, which understates the entropy of what is loosely bound. They leave out the layer's own vibrations and the entropy of its arrangements. The products apart have no energy here, so no rise to them is counted.", "°C": [200, 300, 400], "from_the_gas": {"about": "Of an ideal gas that is trapped at every collision, and then either leaves or takes this step, on 15 sites a nm². It assumes a free way to where the path begins, which may be a ready hole in the layer, so the real chance may be orders of magnitude lower.", "collisions_per_site_and_s_at_10_Pa": [4200.0, 3800.0, 3500.0], "log10_chance_per_collision_if_the_way_in_is_free": {"rev-vdW-DF2": [-0.3, -0.9, -1.6], "r²SCAN+rVV10": [0.0, 0.0, 0.0], "optB88-vdW": [0.0, -0.1, -0.5], "RPBE": [-23.5, -20.4, -18.2], "range": [23.5, 20.4, 18.2], "range_without_RPBE": [0.3, 0.9, 1.6]}}}, "in_rev-vdW-DF2": {"apart": {"Ir(cod)(Cp)*": "Ir to 3 Ir; C to 1 Ir (×4)"}, "along_the_path": {"before": {"eV_against_the_top_on_the_structures_mesh": -0.6, "parting_Ir1–C24_Å": 2.09, "bonded": "C to 1 Ir (×4)"}, "top": {"eV_against_the_top_on_the_structures_mesh": 0.0, "parting_Ir1–C24_Å": 2.17, "bonded": "C to 1 Ir (×4)"}, "after": {"eV_against_the_top_on_the_structures_mesh": -1.69, "parting_Ir1–C24_Å": 4.19, "bonded": "Ir to 3 Ir; C to 1 Ir (×5)"}}, "at_the_top": {"bonds_to_the_slab_Å": {"C22–Ir(s)": [2.2], "C26–Ir(s)": [2.12], "C28–Ir(s)": [2.17], "C30–Ir(s)": [2.23]}, "own_bonds_Å": {"Ir1–C2": 2.13, "Ir1–C4": 2.07, "C2–C4": 1.45, "C4–C6": 1.53, "C6–C9": 1.54, "Ir1–C12": 2.09, "C9–C12": 1.52, "Ir1–C14": 2.1, "C12–C14": 1.44, "C14–C16": 1.53, "C2–C19": 1.52, "C16–C19": 1.54, "Ir1–C24": 2.17, "C22–C24": 1.46, "Ir1–C26": 2.32, "C24–C26": 1.48, "C26–C28": 1.46, "C22–C30": 1.44, "C28–C30": 1.49}, "bader_charge_e": 0.03, "bader_charges_e": {"Ir1": 0.5, "C2": -0.09, "C4": -0.06, "C6": 0.05, "C9": 0.06, "C12": -0.07, "C14": -0.1, "C16": 0.05, "C19": 0.06, "C22": -0.09, "C24": -0.17, "C26": -0.21, "C28": -0.09, "C30": -0.09}, "work_function_eV": {"the_layer_alone": 4.24, "with_it": 3.77}, "wavenumbers_cm-1": "47i 34 42 48 53 65 126 170 174 192 198 241 248 317 328 371 382 408 430 456 498 523 561 567 587 617 674 681 690 739 760 771 772 795 802 815 817 855 858 873 891 909 943 945 958 974 979 985 989 1023 1028 1052 1066 1136 1145 1159 1181 1183 1207 1213 1234 1254 1272 1277 1303 1304 1308 1334 1334 1335 1382 1401 1426 1432 1439 1461 2646 2653 2888 2894 2906 2942 2951 2964 2971 2978 2987 2995 3003 3035 3069 3086 3099", "to_the_nearest_spectators_Å": ["H13–H(l) 2.07", "H29–H(l) 2.16", "Ir1–H(l) 2.92"]}}, "notes": ["The clean face's top is no saddle.", "The two faces' tops are bound in unlike ways, so their difference includes a change of path.", "Where a top lies below the reactants or the products, the barrier is only the rise to the higher of those."], "doubts": ["The barrier to getting through the layer from the gas has no estimate here, and may be what limits this step.", "Some of these results are doubtful; see the notes after them."], "notes_on_the_results": {"doubts": ["Ir(cod)(Cp)* has a ring that lies on the surface, and holds its Ir by only one carbon, so it's well on the way to splitting.", "Ir(cod)(Cp)* on the clean face has a ring that lies on the slab, and holds its Ir by only one carbon, so it's well on the way to splitting."]}, "run_times": ["a search for a fragment's layers with the learned potential PET-MAD (220 atoms): 7,544 s on 16 vCPUs (AMD EPYC).", "anneals by molecular dynamics, and relaxations with a learned potential, and not DFT (150 atoms): 92 s on one shared H100.", "relaxations with a learned potential, and not DFT (150 atoms): 2 s on one shared H100.", "rev-vdW-DF2 relaxation of a slab in our DFT code, 4 runs (150 atoms): 554 to 1,380 s each on 16 vCPUs (AMD EPYC).", "rev-vdW-DF2 single point on a slab in our DFT code, with a search for lower electronic states, 4 runs (150 to 181 atoms): 207 to 1,266 s each on 16 vCPUs (AMD EPYC, Intel Xeon).", "a search for a fragment's poses with the learned potential PET-MAD (151 atoms): 768 s on 16 vCPUs (AMD EPYC).", "a search for a step's saddles with the learned potential PET-MAD, 3 runs (151 to 181 atoms): 4,845 to 7,716 s each on 16 vCPUs (AMD EPYC, Intel Xeon).", "a search for a fragment's poses among spectators with the learned potential PET-MAD (181 atoms): 649 s on 16 vCPUs (AMD EPYC).", "rev-vdW-DF2 search for a saddle and its ends in our DFT code, with the learned potential PET-MAD choosing the steps, 2 runs (181 atoms): 5,625 to 21,011 s each on 16 vCPUs (Intel Xeon).", "r²SCAN+rVV10 single point on a slab in our DFT code, with a search for lower electronic states, 2 runs (150 to 181 atoms): 461 to 470 s each on 16 vCPUs (Intel Xeon).", "optB88-vdW single point on a slab in our DFT code, with a search for lower electronic states, 2 runs (150 to 181 atoms): 119 to 126 s each on 16 vCPUs (AMD EPYC).", "RPBE single point on a slab in our DFT code, with a search for lower electronic states, 2 runs (150 to 181 atoms): 90 to 102 s each on 16 vCPUs (AMD EPYC).", "rev-vdW-DF2 force constants of an adsorbate by finite differences in our DFT code, 6 runs (181 atoms): 1,652 to 2,392 s each on 16 vCPUs (AMD EPYC, Intel Xeon)."]}